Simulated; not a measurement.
{"material": "amorphous Ta₃₁Ti₃₁Si₁₇Te₂₁ oxide", "nominal_atomic_percent": {"O": 68.3, "Si": 5.39, "Ta": 9.83, "Te": 6.66, "Ti": 9.83}, "how_its_cells_were_made": "The learned potential PET-MAD-S 1.6 cooled 6 melts of about 102 atoms (starting temperature 3500 to 4300 K) at 77 to 94 K/ps, with its pressure corrected to DFT's, to 45% of their starting temperature, and then to 300 K in a few ps. VASP, in r²SCAN+rVV10 without spin, then relaxed each glass's atoms and volume at 0 K. Springs kept the hot anions from pairing. So fast a quench leaves more disorder than a real glass has, and the composition may really crystallise or unmix.", "cells": 6, "density": {"method": "The volume that VASP's r²SCAN+rVV10 gave after the learned potential's quench.", "known_error": "It was 4% from the measured density (root mean square) in 45 oxide glasses and dense films.", "g_per_cm3": 5.18}, "thermal_conductivity": {"method": "Calculated by the harmonic theory of Allen and Feldman, in r²SCAN+rVV10 without spin, by our plane-wave PAW DFT code. That relaxed each cell's atoms again at its volume, to 0.003 eV/Å, and found its force constants by perturbation theory, at 500 eV and Γ. They were interpolated to 4×4×4 wavevectors, with the long-ranged forces of the Born charges. A mode's diffusivity sums its couplings to the others by the heat flux, and we gave that sum's delta function a Gaussian's standard deviation of 1.1 to 1.2 meV, which is four spacings of the lower half of the modes. The modes have Bose–Einstein statistics, and the structure is frozen at every temperature. Anharmonicity, the long free paths of sound waves, any electrons' heat and a film's interfaces are left out.", "known_error": "It usually reads low, and it failed its check on films. For about 55 bulk oxide glasses at room temperature, it gave a median 0.8 of the measured value, and 0.65 to 1.1 for eight in ten. About a quarter of those were measured as diffusivities, which we multiplied by our own heat capacities. For 19 oxide and nitride films the median was 0.8 too, but that range was 0.5 to 1.6, and it predicted the changes between one laboratory's films no better than assuming none. In–Zn and In–Ga–Zn oxides read 0.45 to 0.75, and no oxide of Hf or Zr could be checked. Other temperatures are nearly unchecked, and the cold values can be much lower still, as Si₃N₄'s was at 100 K.", "numerical_tests": "In tests on three to fourteen oxide cells each, other k-points, a higher cutoff or HSE06 moved the value at 300 K by under 2%. Twice the atoms moved Al₂O₃'s by 2%, and SiO₂'s by −1 ± 8%. VASP's force constants, with our own sum, agreed within 3% in two cells.", "cautions": ["Some of these results are doubtful; see the notes after them."], "at_300_k_w_per_m_k": 0.664, "its_standard_error_over_the_cells": 0.02, "by_cell_at_300_k_w_per_m_k": {"1": 0.671, "2": 0.629, "3": 0.74, "4": 0.621, "5": 0.648, "6": 0.676}, "thermal_diffusivity_at_300_k_mm2_per_s": 0.311, "by_temperature_w_per_m_k": {"100 K": 0.338, "150 K": 0.461, "200 K": 0.549, "250 K": 0.615, "300 K": 0.664, "400 K": 0.729, "500 K": 0.768, "600 K": 0.792}, "notes_on_the_results": {"cautions": ["In cells 4 and 6, some interpolated modes away from Γ are imaginary, and are left out."]}}, "minimum_thermal_conductivity": {"method": "Cahill and Pohl's formula, for comparison, with the speeds of sound from Voigt's averages of VASP's r²SCAN+rVV10 elastic constants. For those a learned potential proposed how the ions follow a strain.", "known_error": "For about 75 oxides and nitrides, the value at 300 K was a median 1.0 times the measured one, and 0.7 to 1.6 for eight in ten. Such cells' Young's moduli average about a fifth under the measured ones, so the speeds are probably a tenth low.", "longitudinal_and_transverse_speeds_km_per_s": [4.22, 2.34], "at_300_k_w_per_m_k": 0.79, "at_high_temperature_w_per_m_k": 0.85}, "thermodynamics": {"method": "Our harmonic sums over the same r²SCAN+rVV10 modes of our DFT code, at constant volume.", "known_error": "They weren't checked against measurements. They leave out anharmonicity, expansion, the glass transition and the configurational entropy.", "heat_capacity_j_per_g_k": {"100 K": 0.171, "150 K": 0.255, "200 K": 0.322, "250 K": 0.373, "300 K": 0.412, "400 K": 0.465, "500 K": 0.498, "600 K": 0.518}, "vibrational_entropy_at_300_k_j_per_k_and_mole_of_atoms": 19.1, "zero_point_energy_mev_per_atom": 76.2}, "vibrations": {"method": "Our sums over the same harmonic r²SCAN+rVV10 modes and Allen–Feldman diffusivities of our DFT code, with the cells pooled. A participation ratio is 1 where all atoms share a mode's energy equally.", "known_error": "They weren't checked against measurements. In four cells of various glasses, VASP's wavenumbers agreed within about 5 cm⁻¹ (root mean square). So small a cell describes the lowest band poorly, and overstates a localised mode's participation ratio.", "columns": ["per cent of the modes", "their mean diffusivity in mm²/s", "per cent of the conductivity at 300 K", "their mean participation ratio at Γ", "per cent of the infrared intensity at Γ, by the Born charges of every cell"], "by_wavenumber_per_cm": {"0 to 100": [10.0, 0.507, 22.5, 0.24, 0.9], "100 to 200": [16.0, 0.348, 23.9, 0.37, 3.7], "200 to 300": [16.2, 0.312, 20.1, 0.41, 9.3], "300 to 400": [13.6, 0.263, 12.8, 0.37, 13.4], "400 to 500": [11.7, 0.215, 7.8, 0.3, 13.1], "500 to 600": [8.5, 0.194, 4.3, 0.21, 14.1], "600 to 700": [8.3, 0.218, 3.8, 0.21, 19.1], "700 to 800": [4.6, 0.279, 2.2, 0.19, 8.4], "800 to 900": [4.4, 0.261, 1.5, 0.17, 7.5], "900 to 1000": [4.0, 0.212, 0.8, 0.13, 5.9], "1000 to 1100": [2.2, 0.14, 0.2, 0.07, 4.0], "1100 to 1200": [0.4, 0.044, 0.0, 0.02, 0.7], "1200 to 1300": [0.1, 0.041, 0.0, 0.02, 0.1]}}, "dielectric_response": {"method": "Perturbation theory in r²SCAN+rVV10 by our DFT code, on a shifted 2×2×2 mesh, with the ions' part from the harmonic modes at Γ. One soft mode can dominate that part in a cell, so these are medians over every cell.", "known_error": "These weren't themselves checked against measurements. In 356 oxide cells both constants were a median 2% above those of a method in VASP, whose static constant erred by about 25% against measured oxides. That one was 1.6 to 1.8 times too high for five of nine films with much La or Zr, and only 0.4 to 0.6 of the four highest measured constants, those of Nb₂O₅, SrTa₂O₆, LaLuO₃ and a bismuth borate.", "electronic_dielectric_constant": 4.13, "static_dielectric_constant": 16.8, "mean_born_charges_e": {"O": -2.32, "Si": 3.95, "Ta": 6.14, "Te": 4.3, "Ti": 4.86}}, "run_times": ["r²SCAN+rVV10 relaxation, perturbation theory with a field and Allen–Feldman sums in our DFT code, 6 runs (101 to 104 atoms): 561 to 812 s each on 16 vCPUs (AMD EPYC)."]}